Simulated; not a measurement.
{"formula": "Rb2NiF4", "space_group": "I4/mmm", "property": "effective masses", "method": {"name": "r²SCAN+U without spin–orbit coupling or phonons, as the bare bands' conductivity masses, averaged over each edge's carriers at 300 K", "program": "The DFT code and BoltzTraP2 26.3.1"}, "notes": ["A carrier's mass is the harmonic mean over directions.", "The distance to the next band is the least at one k-point, among the states within 0.1 eV of the edge.", "The moments are held in their order, which a real crystal may have lost at 300 K. Another order, even of nearly the same energy, can halve or double a heavy mass.", "Values are capped at 50 mₑ. A heavier mass is only rough, and the interpolation's noise can make it far too light.", "These masses can depend strongly on the U, and with the same U two codes differed by a quarter in one of our tests. Real carriers in such a crystal may hop as small polarons, which are left out.", "The remaining notes are on the crystal's structure and ground state.", "In our tests on five chlorides and bromides, the gap in r²SCAN with a U was up to 1.5 eV too narrow. We have tested no fluoride, whose gap may be several eV too narrow.", "r²SCAN+U can choose the wrong magnetic order, or give one to a crystal that really has none."], "caution": "Some of these results are doubtful; see the notes after them.", "values": {"electron_mass_mₑ": 5.5, "electron_masses_by_direction_mₑ": {"in the ab plane": 3.6, "along c": "over 50"}, "electron_density_of_states_mass_mₑ": 7.6, "effective_density_of_conduction_states_at_300_K_per_cm3": 5.3e+20, "distance_to_the_next_conduction_band_of_its_spin_eV": 0.26, "hole_mass_mₑ": 29, "hole_masses_by_direction_mₑ": {"in the ab plane": 20, "along c": "over 50"}, "hole_density_of_states_mass_mₑ": 25, "effective_density_of_valence_states_at_300_K_per_cm3": 3.1e+21, "distance_to_the_next_valence_band_of_its_spin_eV": 0.0}, "structure": {"cell": {"a": 4.09, "c": 13.699}, "sites": [["Rb", "4e", 0, 0, 0.3535], ["Ni", "2a", 0, 0, 0], ["F", "4c", 0, 0.5, 0], ["F", "4e", 0, 0, 0.1462]], "relaxed_in": "r²SCAN+U (U = 2.4 eV on Ni)", "starting_structure": "a calculated one from the Materials Project"}, "ground_state": {"method": "r²SCAN+U", "program": "dft", "energy_above_hull_meV_per_atom": 0, "magnetic_order": "antiferromagnetic"}, "notes_on_the_results": {"notes": ["Electrons: 3.64 mₑ in the ab plane and 3600 along c, with a harmonic mean of 5.46. Their density-of-states mass, with all bands and valleys, is 7.64 mₑ. At the edge's own wavevector, the next band of its spin lies 0.42 eV higher. Among the states within 0.1 eV of the edge, that vertical distance falls to about 0.26 eV.", "Holes: 19.7 mₑ in the ab plane and 880 along c, with a harmonic mean of 29.3. Their density-of-states mass, with all bands and valleys, is 24.7 mₑ. At the edge's own wavevector, the next band of its spin lies 0.01 eV lower. Among the states within 0.1 eV of the edge, that vertical distance falls to zero.", "The magnetic cell is twice as large as the crystal's primitive cell. That folds the bands, so the next band can be the same one, brought from another wavevector."], "on_the_method": {"known_error": "We have no test on magnets or on bands as narrow as its electrons' and holes', whose masses depend strongly on the functional and the U, and whose real carriers often hop as small polarons."}}, "run_times": {"this_property": ["r²SCAN+U single point with band energies, 5 runs (14 atoms, 200 k-points, spin-polarised): from 11 s (bands at 1 k-point) to 50 s (bands at 320 k-points) on 16 vCPUs, summing to 2.5 min.", "BoltzTraP2, band interpolation and Boltzmann transport (14 atoms, 12 bands, 231 irreducible k-points): 5 s on 4 vCPUs (AMD EPYC).", "Together these used 40 vCPU-minutes."]}}